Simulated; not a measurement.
{"formula": "In5GaBi", "space_group": "P4/mmm", "property": "Bader charges", "method": {"name": "r²SCAN, with Bader's analysis of the density", "program": "our DFT code", "known_error": "In our tests on over 100 crystals, our DFT code's and VASP's mean charges of an element differed by 0.01 e in the median, and by about 0.3 e at most, in perchlorates, where our DFT code's match a calculation with all the electrons."}, "notes": ["A Bader charge is not an oxidation state: in a salt it's usually smaller, and in an alloy it also counts how the atoms share the space.", "Our own script averages the atoms' charges, and gives any maximum of the density on a bond between two like atoms of a non-metal or metalloid to those atoms.", "Electrons between the atoms, as in an electride, count as an atom's unless the density has a maximum there.", "The values leave out spin–orbit coupling."], "values": {"mean_charges_e": {"In": 0.1, "Ga": -0.24, "Bi": -0.25}, "mean_basin_volumes_Å3": {"In": 26.9, "Ga": 22.1, "Bi": 32.1}}, "structure": {"cell": {"a": 4.557, "c": 9.088}, "sites": [["In", "1a", 0, 0, 0], ["In", "4i", 0, 0.5, 0.2957], ["Ga", "1d", 0.5, 0.5, 0.5], ["Bi", "1c", 0.5, 0.5, 0]], "relaxed_in": "r²SCAN", "starting_structure": "a calculated one from the Alexandria database"}, "ground_state": {"method": "r²SCAN", "program": "our DFT code", "energy_above_hull_meV_per_atom": 100, "magnetic_order": "none"}, "run_times": {"this_property": ["Our DFT code, r²SCAN single point with Bader charges (7 atoms, 486 k-points): 18 s on 4 vCPUs (AMD EPYC)."]}}